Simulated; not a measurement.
{"formula": "RhSe2", "space_group": "Pa-3", "property": "relaxed structure and ground state", "method": {"name": "r²SCAN+D4", "program": "dft", "in_general": "The crystal is relaxed with density functional theory in a plane-wave PAW code, using r²SCAN+D4, with spin. That is r²SCAN, a meta-GGA functional, with the D4 correction for dispersion forces. DFT starts from a learned potential's guess (PET-MAD or PET-OMat) where that lies near the starting structure, and from the starting structure too where the guess goes far. A few collinear magnetic orders are tried wherever a moment survives, and the relaxation keeps the starting symmetry unless such an order lowers it. All this is at 0 K, for perfectly ordered crystals, without zero-point energy, spin–orbit coupling or a Hubbard U. D4 adds an attraction between pairs of atoms, whose strength goes by their elements, their numbers of neighbours and their estimated charges, and a term for triples. For many elements the pairs' strength can change abruptly with the number of neighbours, which put steps of up to 40 meV per atom in the energies of their measured crystals as we scaled the cells. Such steps turned up with Be, Na, Mg, K, Ca, Cr, Mn, Fe, Co, Ni, Rb, Sr, Tc, Ru, Pd, In, Sn, Cs, Ba, Eu, Re, Os, Tl and Pb, though seldom with some of them. Smaller ones, of up to about 7 meV per atom, also turned up with some of the other elements, most often Mo and W."}, "values": {"volume_Å3_per_atom": 18.23, "density_g_per_cm3": 7.92, "formation_energy_eV_per_atom": -0.473, "band_gap_eV": 0.0, "magnetic_order": "none"}, "structure": {"cell": {"a": 6.026}, "sites": [["Rh", "4a", 0, 0, 0], ["Se", "8c", 0.3774, 0.3774, 0.3774]], "relaxed_in": "r²SCAN+D4", "starting_structure": "a calculated one from the Materials Project", "before_relaxation": {"space_group": "Pa-3", "cell": {"a": 6.05}, "sites": [["Rh", "4a", 0, 0, 0], ["Se", "8c", 0.3773, 0.3773, 0.3773]]}}, "notes_on_the_results": {"notes": ["Relaxed RhSe₂: space group Pa-3, 12 atoms in the primitive cell, 18.23 Å³ per atom, 7.92 g/cm³", "Neighbours: Rh has 6 Se at 2.50 Å [RhSe₆ octahedron, angles 85 to 95°]. Se has 3 Rh at 2.50 Å and 1 Se at 2.56 Å.", "Formation energy: −0.473 eV per atom, from fcc Rh (space group Fm-3m) and trigonal Se (space group P3_121).", "Magnetism: no moments. No lower state came from starting with parallel or opposed spins.", "Band gap (r²SCAN+D4): none, so it is a metal. The density of states at the Fermi level, averaged over about 0.1 eV, is 0.75 per eV per atom."]}, "run_times": {"this_calculation": ["r²SCAN+D4 single point, 6 runs (12 atoms): from 7 s (54 k-points, spin-polarised) to 20 s (432 k-points) on 4 vCPUs (AMD EPYC), summing to 81 s.", "r²SCAN+D4 single point, 4 runs (spin-polarised, light settings): from 10 s (12 atoms, 128 k-points) to 29 s (24 atoms, 64 k-points) on 16 vCPUs, summing to 72 s.", "r²SCAN+D4 relaxation (12 atoms, 250 k-points, 5 steps): 6 s on 16 vCPUs (AMD EPYC).", "r²SCAN+D4 single point with band energies (12 atoms, 250 k-points, bands at 69 k-points): 5 s on 16 vCPUs (AMD EPYC).", "Together these used 28 vCPU-minutes."]}}